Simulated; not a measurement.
{"material": "amorphous Al₅₅Si₄₅ oxynitride with 30% N", "nominal_atomic_percent": {"Al": 22.0, "N": 18.0, "O": 42.0, "Si": 18.0}, "how_its_cells_were_made": "The learned potential PET-MAD-S 1.6 cooled 6 melts of about 100 atoms (starting temperature 3600 to 4400 K) at 79 to 96 K/ps, with its pressure corrected to DFT's, to 45% of their starting temperature, and then to 300 K in a few ps. VASP, in r²SCAN+rVV10 without spin, then relaxed each glass's atoms and volume at 0 K. Springs kept the hot anions from pairing. So fast a quench leaves more disorder than a real glass has, and the composition may really crystallise or unmix.", "cell": "Number 5 of 6. One cell's values scatter about the glass's.", "atoms_in_the_cell": {"Al": 22, "N": 18, "O": 42, "Si": 18}, "structure": {"method": "A learned potential's quench, last relaxed in r²SCAN+rVV10 by our DFT code.", "cubic_cell_side_angstrom": 10.501, "positions_angstrom": {"Al": [[1.06, 7.41, 10.21], [1.96, 8.24, 5.15], [4.3, 9.12, 4.02], [6.59, 2.05, 5.33], [9.71, 3.25, 5.55], [5.41, 2.27, 7.85], [9.45, 8.56, 3.32], [8.58, 1.24, 7.13], [0.18, 10.09, 9.2], [0.91, 2.23, 2.85], [3.24, 4.48, 3.69], [4.35, 4.77, 6.04], [3.49, 4.75, 9.3], [6.08, 5.91, 4.48], [1.81, 4.82, 6.73], [7.49, 9.28, 8.37], [2.35, 7.19, 8.0], [2.98, 1.39, 9.46], [7.69, 6.76, 7.16], [4.97, 8.03, 6.61], [1.53, 4.3, 1.45], [10.25, 8.72, 7.19]], "N": [[7.66, 1.38, 0.93], [3.29, 1.19, 0.69], [9.17, 10.09, 7.94], [3.61, 9.21, 5.83], [7.45, 5.62, 5.63], [10.39, 1.7, 6.4], [2.27, 1.13, 6.44], [1.06, 8.53, 8.61], [0.53, 2.73, 1.14], [7.32, 5.21, 8.17], [5.64, 3.49, 6.51], [8.08, 2.91, 6.23], [7.32, 6.3, 0.39], [2.59, 3.1, 2.72], [6.75, 8.47, 6.76], [1.48, 6.78, 6.27], [1.16, 1.27, 9.05], [10.11, 0.21, 0.27]], "O": [[5.99, 9.27, 4.32], [5.2, 2.78, 1.65], [5.05, 5.33, 9.72], [3.57, 10.45, 8.44], [4.87, 6.53, 5.76], [9.28, 2.43, 9.44], [3.37, 5.32, 7.55], [4.07, 7.95, 8.23], [5.96, 9.7, 9.07], [5.04, 0.98, 6.6], [8.0, 7.66, 8.78], [8.66, 8.8, 4.86], [7.03, 1.73, 8.55], [0.13, 5.27, 1.83], [9.91, 7.2, 10.45], [2.1, 6.15, 9.45], [7.48, 0.46, 5.84], [0.87, 0.88, 3.94], [10.18, 3.45, 3.81], [0.79, 8.06, 3.6], [1.56, 3.53, 7.88], [8.13, 4.87, 2.69], [6.59, 1.85, 3.61], [6.2, 6.67, 2.94], [7.0, 3.68, 10.33], [2.98, 3.94, 0.36], [2.7, 4.3, 5.34], [9.46, 7.18, 6.74], [0.73, 9.5, 5.82], [3.16, 7.72, 3.81], [9.99, 6.02, 4.27], [4.01, 2.67, 8.81], [2.41, 5.69, 2.64], [4.88, 4.63, 4.21], [8.99, 10.07, 2.59], [10.48, 4.67, 6.33], [3.97, 9.17, 0.23], [8.67, 7.39, 2.31], [3.43, 10.0, 2.82], [5.59, 0.17, 1.75], [8.0, 9.12, 0.25], [1.85, 7.83, 1.2]], "Si": [[0.92, 0.62, 5.49], [7.24, 9.37, 5.35], [4.04, 10.36, 1.39], [3.6, 2.71, 1.39], [7.16, 4.34, 6.7], [8.66, 10.41, 1.07], [9.7, 4.92, 3.07], [6.31, 1.61, 2.05], [2.0, 7.3, 2.67], [0.04, 1.81, 10.39], [7.73, 2.31, 9.98], [8.37, 7.54, 10.38], [3.64, 0.19, 6.71], [7.5, 6.3, 2.09], [1.21, 2.03, 7.51], [6.65, 5.17, 9.74], [4.47, 9.23, 9.22], [10.37, 6.22, 5.81]]}}, "density": {"method": "The volume that VASP's r²SCAN+rVV10 gave after the learned potential's quench.", "known_error": "It was 4% from the measured density (root mean square) in 45 oxide glasses and dense films.", "g_per_cm3": 2.9}, "thermal_conductivity": {"method": "Calculated by the harmonic theory of Allen and Feldman, in r²SCAN+rVV10 without spin, by our plane-wave PAW DFT code. That relaxed the cell's atoms again at its volume, to 0.003 eV/Å, and found its force constants by perturbation theory, at 500 eV and Γ. They were interpolated to 4×4×4 wavevectors, with the long-ranged forces of the Born charges. A mode's diffusivity sums its couplings to the others by the heat flux, and we gave that sum's delta function a Gaussian's standard deviation of 1.6 meV, which is four spacings of the lower half of the modes. The modes have Bose–Einstein statistics, and the structure is frozen at every temperature. Anharmonicity, the long free paths of sound waves, any electrons' heat and a film's interfaces are left out.", "known_error": "It usually reads low, and it failed its check on films. For about 55 bulk oxide glasses at room temperature, it gave a median 0.8 of the measured value, and 0.65 to 1.1 for eight in ten. About a quarter of those were measured as diffusivities, which we multiplied by our own heat capacities. For 19 oxide and nitride films the median was 0.8 too, but that range was 0.5 to 1.6, and it predicted the changes between one laboratory's films no better than assuming none. In–Zn and In–Ga–Zn oxides read 0.45 to 0.75, and no oxide of Hf or Zr could be checked. Other temperatures are nearly unchecked, and the cold values can be much lower still, as Si₃N₄'s was at 100 K.", "at_300_k_w_per_m_k": 1.21, "along_x_y_and_z_at_300_k_w_per_m_k": [1.15, 1.13, 1.35], "by_temperature_w_per_m_k": {"100 K": 0.491, "150 K": 0.754, "200 K": 0.952, "250 K": 1.1, "300 K": 1.21, "400 K": 1.35, "500 K": 1.44, "600 K": 1.5}}, "dielectric_response": {"method": "Perturbation theory in r²SCAN+rVV10 by our DFT code, on a shifted 2×2×2 mesh, with the ions' part from the harmonic modes at Γ. One soft mode can dominate that part in a cell.", "known_error": "These weren't themselves checked against measurements. In 356 oxide cells both constants were a median 2% above those of a method in VASP, whose static constant erred by about 25% against measured oxides. That one was 1.6 to 1.8 times too high for five of nine films with much La or Zr, and only 0.4 to 0.6 of the four highest measured constants, those of Nb₂O₅, SrTa₂O₆, LaLuO₃ and a bismuth borate.", "electronic_dielectric_constant": 3.0, "static_dielectric_constant": 7.65, "mean_born_charges_e": {"Al": 2.75, "N": -2.18, "O": -1.86, "Si": 3.15}}, "run_times": ["r²SCAN+rVV10 relaxation, perturbation theory with a field and Allen–Feldman sums in our DFT code (100 atoms): 430 s on 16 vCPUs (AMD EPYC)."]}